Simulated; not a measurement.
{"formula": "LiF", "space_group": "Fm-3m", "property": "relaxed structure and ground state", "method": {"name": "r²SCANh", "program": "dft", "in_general": "The crystal is relaxed with density functional theory in a plane-wave PAW code, using r²SCANh, a hybrid of r²SCAN with a tenth of exact exchange, with spin. DFT starts from a learned potential's guess (PET-MAD or PET-OMat) where that lies near the starting structure, and from the starting structure too where the guess goes far. A few collinear magnetic orders are tried wherever a moment survives, and the relaxation keeps the starting symmetry unless such an order lowers it. All this is at 0 K, for perfectly ordered crystals, without zero-point energy, spin–orbit coupling, a Hubbard U or long-range dispersion forces. Here r²SCAN relaxes each crystal first and searches its magnetic orders. r²SCANh then relaxes it again on a coarser k-mesh, and its energy is corrected to the usual mesh by the change that r²SCAN shows between the two. That leaves an error of about 2 meV per atom in an insulator, and up to 20 in a metal. Where both functionals give a crystal no moments and a gap of over 0.15 eV, and r²SCAN shows that the coarser mesh displaces its structure, that is corrected in the same way."}, "values": {"volume_Å3_per_atom": 7.86, "density_g_per_cm3": 2.74, "formation_energy_eV_per_atom": -3.203, "band_gap_eV": 11.51, "least_direct_gap_eV": 11.51, "magnetic_order": "none"}, "structure": {"cell": {"a": 3.977}, "sites": [["Li", "4a", 0, 0, 0], ["F", "4b", 0.5, 0.5, 0.5]], "relaxed_in": "r²SCANh", "starting_structure": "a measured one from the Crystallography Open Database", "before_relaxation": {"space_group": "Fm-3m", "cell": {"a": 4.028}, "sites": [["Li", "4a", 0, 0, 0], ["F", "4b", 0.5, 0.5, 0.5]]}}, "measured": ["Measured at an unlisted temperature: a = 4.028 Å (Ott, Zeitschrift für Kristallographie, 1926; COD 1010990). Cells that old were often given in kX units, and so may be 0.2% too short. The relaxed volume is 3.8% smaller."], "notes_on_the_results": {"notes": ["Relaxed LiF: space group Fm-3m, 2 atoms in the primitive cell, 7.86 Å³ per atom, 2.74 g/cm³", "Neighbours: Li has 6 F at 1.99 Å [LiF₆ octahedron]. F has 6 Li at 1.99 Å. The shortest Li–Li distance is 2.81 Å.", "Formation energy: −3.203 eV per atom, from bcc Li (space group Im-3m) and F₂ molecules.", "Magnetism: no moments.", "r²SCAN had relaxed the crystal to 7.94 Å³ per atom.", "Band gap (r²SCANh): 11.51 eV, direct, at Γ. On this structure r²SCAN's gap is 10.42 eV, and direct."]}, "run_times": {"this_calculation": ["r²SCAN single point, 4 runs (2 atoms): from 1 s (8×8×8 k-mesh, spin-polarised) to 1 s (6×6×6 k-mesh) on 4 vCPUs (Intel Xeon), summing to 4 s.", "r²SCAN relaxation (2 atoms, 8×8×8 k-mesh, 4 steps): 2 s on 4 vCPUs (Intel Xeon).", "r²SCANh relaxation (2 atoms, 6×6×6 k-mesh, 4 steps): 4 s on 16 vCPUs (Intel Xeon).", "r²SCAN single point with band energies, 2 runs (2 atoms, 8×8×8 k-mesh): 1 s (bands at 132 k-points) and 3 s (bands at 9 k-points) on 4 vCPUs (Intel Xeon).", "r²SCANh single point with band energies (2 atoms, 7×7×7 k-mesh, bands at 1 k-point): 2 s on 16 vCPUs (Intel Xeon).", "Together these used 2.3 vCPU-minutes."]}}